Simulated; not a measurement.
{"material": "amorphous Sb₅₃Te₄₇", "family": "selector and phase-change alloys", "design": {"base": "Te", "second": "Sb", "second_percent": 53, "third": null, "third_percent": 0, "fourth": null, "fourth_percent": 0}, "nominal_atomic_percent": {"Sb": 53.0, "Te": 47.0}, "method": "One cell of this glass, which learned potentials quenched from the melt and DFT then relaxed. One cell's values scatter about the glass's. The melts were cooled under a load, which was chosen to bring six trial glasses near their measured densities. So fast a quench leaves more disorder than a real glass has, and the composition may really crystallise or unmix. VASP then calculated the cells in r²SCAN+rVV10 at one k-point, without spin. A cell counts as relaxed if no force is over 0.15 eV/Å. A learned potential proposes how the ions follow a strain or a field, and directions in which it slides are pinned. That can leave one cell's modulus a fifth too high. The moduli are Voigt's averages, an upper bound. Neighbours are counted within 0.4 Å of the sum of their covalent radii but not across four-membered rings, and their means are over the atoms. The mean bond length averages each kind of bond's median. The formation energy is from the elements' crystals and molecules, whose runs had their own cutoff and k-meshes, with no correction. The electrons' responses are plain r²SCAN's. The spectrum is of independent electrons on a finer mesh, with the empty bands raised by HSE06's shift. Tauc's line is fitted where α is 100,000 to 400,000 per cm. The index is at 1550 nm, from that spectrum alone. The index leaves out the defects' absorption, below the Tauc gap or under 0.25 eV in r²SCAN. A nearly gapless cell's index can be a fifth from the others'.", "check_against_measurements": {"summary": "Against measurements on chalcogenide films and glasses, this method's mean error, and its root-mean-square error in a change, were: density 3% low and 4% (32 cases, and 1 with no value); Young's modulus 14% low and 20% (32 cases); index 7% high and 11% (18 cases); dielectric constant κ 4% high and 24% (8 cases, and 2 with no value); Tauc gap 22% low and 29% (27 cases). Over amorphous materials of all sorts, they were 1% high and 2% for 50 bond lengths, and 1% high and 13% for 53 coordination numbers. Between like materials the Tauc gap did no better than predicting no change. There were too few cases to judge dielectric constant κ. No formation energy or thermal conductivity was compared.", "properties": {"density": {"bar": "met", "least_change_taken_as_resolved": "10%"}, "Young's modulus": {"bar": "missed, with an error in a change of 20%, against a bar of 13% and 44% for predicting no change", "least_change_taken_as_resolved": "22%"}, "refractive index": {"bar": "missed, with an error in a change of 11%, against a bar of 3.5% and 22% for predicting no change", "least_change_taken_as_resolved": "13%"}, "mean bond length": {"bar": "missed, with an error in a change of 2.7% among films, against a bar of 2% and 22% for predicting no change", "least_change_taken_as_resolved": "4%"}, "mean coordination number": {"bar": "missed, with an error in a change of 13% (15% among films), against a bar of 10% and 69% for predicting no change", "least_change_taken_as_resolved": "17%"}}, "failed": {"Tauc gap, between like materials": "an error in a change of 29%, against a bar of 9% and 24% for predicting no change"}}, "atoms_in_the_cell": {"Sb": 54, "Te": 48}, "density_g_per_cm3": 5.888, "youngs_modulus_gpa": 21.987, "mean_coordination": 2.647, "mean_bond_length_angstrom": 2.887, "formation_energy_ev_per_atom": 0.03, "refractive_index": 5.335, "tauc_gap_ev": 0.578, "bulk_modulus_gpa": 17.936, "shear_modulus_gpa": 8.485, "hse06_gap_between_levels_at_gamma_ev": 0.737, "failures": ["It gave no response to a field. The electrons didn't reach self-consistency."], "structure_from_the_learned_potential": {"cubic_cell_side_angstrom": 14.966, "positions_angstrom": {"Sb": [[10.609, 12.585, 8.043], [2.945, 8.554, 10.72], [3.801, 12.899, 9.42], [8.727, 13.251, 2.48], [7.533, 3.425, 6.097], [6.496, 3.445, 13.976], [10.571, 14.795, 10.963], [0.375, 8.557, 1.157], [14.145, 6.407, 14.536], [13.103, 12.17, 3.815], [9.724, 4.699, 14.891], [2.124, 10.768, 12.446], [3.484, 4.756, 6.561], [0.494, 11.155, 6.992], [4.225, 9.535, 6.955], [0.386, 1.113, 14.841], [10.068, 7.137, 1.439], [9.393, 11.851, 5.567], [10.879, 9.119, 9.133], [7.902, 7.422, 13.873], [10.049, 0.45, 7.693], [5.466, 7.38, 4.026], [5.696, 5.911, 0.794], [10.549, 10.97, 12.791], [1.376, 13.752, 13.393], [14.645, 13.956, 2.079], [10.549, 1.178, 0.114], [8.609, 13.015, 12.035], [5.159, 7.347, 12.458], [12.761, 7.398, 10.663], [12.466, 10.391, 1.631], [5.2, 13.044, 0.145], [12.149, 0.539, 5.611], [10.848, 6.835, 5.502], [3.26, 5.953, 14.113], [11.157, 9.681, 4.759], [0.195, 3.921, 9.333], [5.093, 2.409, 7.23], [2.481, 2.682, 3.232], [1.414, 0.301, 6.703], [3.09, 0.877, 1.077], [3.71, 3.227, 13.299], [8.105, 11.948, 9.372], [4.739, 3.364, 10.55], [10.994, 4.505, 8.547], [2.018, 6.742, 2.733], [14.36, 9.846, 12.852], [6.329, 8.999, 0.687], [12.556, 2.877, 12.132], [13.697, 4.219, 3.437], [6.395, 1.841, 1.422], [0.323, 14.875, 10.957], [7.546, 9.369, 3.69], [6.373, 13.696, 5.909]], "Te": [[0.734, 3.074, 6.655], [8.364, 3.192, 8.762], [2.489, 13.36, 2.32], [5.142, 10.088, 9.738], [9.46, 2.237, 11.953], [1.029, 4.242, 1.295], [12.642, 6.821, 2.735], [3.288, 12.354, 6.601], [0.255, 6.236, 4.888], [0.356, 10.491, 4.181], [8.764, 9.119, 11.551], [6.652, 14.361, 8.724], [0.661, 6.516, 12.105], [9.001, 2.921, 2.091], [10.842, 5.456, 11.283], [2.636, 0.763, 9.42], [7.807, 14.404, 14.925], [6.645, 1.185, 11.969], [1.639, 8.584, 7.8], [1.031, 12.092, 9.928], [6.028, 10.924, 13.522], [12.6, 0.023, 13.027], [4.45, 0.771, 5.009], [11.489, 14.747, 2.338], [11.813, 7.927, 13.857], [2.878, 5.364, 9.266], [5.717, 6.699, 6.818], [13.731, 6.142, 8.229], [12.702, 2.133, 9.345], [5.174, 4.069, 2.977], [9.314, 7.003, 7.92], [3.364, 9.226, 3.988], [7.46, 10.058, 6.559], [8.432, 0.714, 5.254], [12.329, 3.449, 0.336], [0.644, 2.662, 12.401], [6.561, 5.51, 10.847], [6.095, 11.86, 3.01], [9.665, 10.926, 1.164], [2.803, 9.404, 0.022], [12.751, 11.236, 10.85], [13.899, 14.097, 7.484], [11.622, 3.401, 5.515], [12.877, 9.356, 6.968], [4.118, 14.366, 12.67], [14.899, 1.103, 3.982], [13.699, 12.003, 14.607], [8.662, 6.202, 3.87]]}}, "structure_relaxed_by_dft": {"cubic_cell_side_angstrom": 15.3, "positions_angstrom": {"Sb": [[10.755, 12.789, 8.077], [2.844, 8.69, 11.002], [3.768, 13.057, 9.593], [8.99, 13.614, 2.303], [7.744, 3.326, 6.34], [6.435, 3.782, 14.356], [10.687, 0.049, 11.157], [0.245, 8.569, 1.377], [14.403, 6.441, 15.034], [13.571, 12.436, 3.775], [10.282, 5.305, 15.18], [1.99, 10.964, 12.641], [3.597, 4.73, 6.614], [0.472, 11.334, 6.901], [4.258, 9.747, 7.058], [0.431, 1.026, 15.14], [10.393, 7.337, 1.901], [9.715, 11.945, 5.551], [11.125, 9.245, 9.587], [7.796, 7.607, 0.338], [10.362, 0.3, 7.584], [5.641, 7.428, 4.098], [5.498, 5.961, 0.855], [10.709, 11.359, 12.956], [1.51, 14.019, 13.673], [15.176, 14.341, 2.166], [10.585, 1.478, 0.293], [8.805, 13.349, 12.001], [4.749, 7.841, 13.038], [12.961, 7.331, 10.931], [12.801, 10.723, 1.6], [5.512, 13.368, 15.152], [12.486, 0.518, 5.607], [11.316, 7.142, 5.797], [2.886, 5.99, 14.169], [11.743, 9.956, 4.921], [0.196, 4.085, 9.578], [5.253, 2.406, 7.466], [2.459, 2.622, 3.289], [1.393, 0.327, 6.997], [3.094, 0.886, 1.044], [3.818, 3.458, 13.177], [8.23, 12.252, 9.379], [5.054, 4.062, 10.638], [11.209, 4.55, 8.705], [2.196, 6.825, 2.701], [14.564, 10.158, 13.189], [5.77, 9.645, 0.737], [12.999, 2.791, 12.485], [14.284, 4.371, 3.721], [6.417, 1.981, 1.349], [0.36, 15.049, 11.193], [7.86, 9.262, 3.854], [6.4, 14.019, 6.06]], "Te": [[0.807, 3.131, 6.939], [8.647, 3.197, 8.968], [2.609, 13.657, 2.261], [5.042, 10.123, 9.866], [9.316, 2.249, 12.376], [0.977, 4.181, 1.43], [13.146, 6.902, 2.946], [3.453, 12.681, 6.769], [0.744, 6.31, 5.061], [0.608, 10.893, 4.067], [9.253, 9.235, 11.795], [6.722, 14.667, 8.841], [0.578, 6.595, 12.521], [8.954, 3.136, 1.999], [10.957, 5.43, 11.412], [2.673, 0.661, 9.713], [7.992, 14.828, 15.104], [6.731, 1.273, 12.067], [1.664, 8.877, 7.708], [1.01, 12.308, 10.038], [6.596, 11.177, 13.782], [12.664, 15.284, 13.203], [4.687, 0.837, 5.163], [11.587, 15.068, 2.325], [11.978, 7.647, 14.206], [3.018, 5.656, 9.26], [5.702, 6.93, 6.901], [14.088, 6.33, 8.467], [13.104, 2.275, 9.646], [5.385, 4.112, 3.048], [9.645, 7.16, 8.138], [3.508, 9.235, 3.87], [7.778, 10.162, 6.568], [8.583, 0.653, 5.375], [12.542, 3.563, 0.518], [0.581, 2.584, 12.627], [6.556, 6.271, 11.466], [6.415, 11.627, 2.755], [10.021, 11.154, 1.402], [2.498, 9.626, 15.227], [12.964, 11.473, 11.149], [14.185, 14.485, 7.643], [11.991, 3.314, 5.62], [13.334, 9.696, 7.216], [4.228, 14.646, 12.909], [0.07, 1.112, 4.112], [14.08, 12.333, 14.954], [9.101, 6.279, 4.248]]}}, "run_times": ["melt and quench on a learned NEP in LAMMPS, and an anneal on PET-MAD-S 1.6, 6 runs (98 to 102 atoms): 851 to 1,510 s each on 4 vCPUs (AMD EPYC, Intel Xeon).", "r²SCAN+rVV10 relaxation in VASP, 5 runs (98 to 102 atoms): 993 to 1,884 s each on 16 vCPUs (AMD EPYC, Intel Xeon).", "r²SCAN response to a field in VASP, with no result, 3 runs: 64 to 14,322 s each on 16 vCPUs (AMD EPYC).", "r²SCAN+rVV10 elastic constants in VASP, 5 runs (98 to 102 atoms): 784 to 2,168 s each on 16 vCPUs (AMD EPYC).", "HSE06 levels in VASP, 4 runs (98 to 102 atoms): 139 to 231 s each on 16 vCPUs (AMD EPYC).", "r²SCAN optical spectrum in VASP, 4 runs (98 to 102 atoms): 419 to 632 s each on 16 vCPUs (AMD EPYC, Intel Xeon).", "r²SCAN response to a field in VASP (102 atoms): 4,395 s on 16 vCPUs (AMD EPYC).", "r²SCAN+rVV10 force constants in VASP (102 atoms): 818 s on 16 vCPUs (AMD EPYC)."]}